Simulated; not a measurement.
{"formula": "Ba3Zr2MoO9", "space_group": "C2/m", "property": "electric field gradients and quadrupole couplings", "method": {"name": "r²SCAN+U (U = 2.7 eV on Mo)", "program": "dft", "known_error": "In our tests on 74 crystals, none a known magnet or with a U, 83 quadrupole couplings lay typically 10% from the measured ones, but small ones can be far off, and in four salts with nearly degenerate d orbitals Fe's Mössbauer splittings were mostly 1.6 to 3 times too large."}, "notes": ["The gradients are for atoms at rest. Vzz is the tensor's principal value of largest size. A coupling is the size of eQVzz/h, for the isotope's tabulated quadrupole moment Q (Stone, IAEA, INDC(NDS)-0833, 2021). A site's number counts its element's sites in the structure's order.", "The gradients are those of the magnetic state, whose order, uneven filling of the orbitals or slight distortion can give a site a gradient or an asymmetry that the structure's symmetry forbids. Where it makes a site's atoms differ, the largest is given. An NQR line leaves out the hyperfine field of that order, which would split it.", "The remaining notes are on the crystal's structure and ground state.", "The gap in r²SCAN+U may be too narrow, but a U on Mo or W can also open a gap in a crystal that is really a metal.", "r²SCAN+U can choose the wrong magnetic order, or give one to a crystal that really has none.", "With a U, an order of the d orbitals can distort a crystal far more than it really does."], "caution": "The crystal's structure or ground state is in some doubt; see the notes after the results.", "structure": {"cell": {"a": 10.247, "b": 5.866, "c": 7.218, "beta": 90.68}, "sites": [["Ba", "2a", 0, 0, 0], ["Ba", "4i", 0.3328, 0, 0.6645], ["Zr", "4i", 0.3329, 0, 0.1695], ["Mo", "2c", 0, 0, 0.5], ["O", "2b", 0, 0.5, 0], ["O", "4e", 0.25, 0.25, 0], ["O", "4i", 0.169, 0, 0.3353], ["O", "8j", 0.0794, 0.2444, 0.6632]], "relaxed_in": "r²SCAN+U (U = 2.7 eV on Mo)", "starting_structure": "a calculated one from the Alexandria database"}, "values": {"sites": {"Ba1": {"Vzz_1e21_V_per_m2": 1.04, "asymmetry": 0.5, "isotope": "137Ba", "quadrupole_coupling_size_MHz": 5.94, "highest_NQR_line_MHz": 3.09}, "Ba2": {"Vzz_1e21_V_per_m2": 1.88, "asymmetry": 0.17, "isotope": "137Ba", "quadrupole_coupling_size_MHz": 10.7, "highest_NQR_line_MHz": 5.39}, "Zr": {"Vzz_1e21_V_per_m2": -1.66, "asymmetry": 0.24, "isotope": "91Zr", "quadrupole_coupling_size_MHz": 7.08, "highest_NQR_line_MHz": 2.1}, "Mo": {"Vzz_1e21_V_per_m2": -10.1, "asymmetry": 0.07, "isotope": "95Mo", "quadrupole_coupling_size_MHz": 5.38, "highest_NQR_line_MHz": 1.61}, "O1": {"Vzz_1e21_V_per_m2": -0.65, "asymmetry": 0.09, "Vzz_axis": "towards a neighbouring Zr", "isotope": "17O", "quadrupole_coupling_size_MHz": 0.4, "highest_NQR_line_MHz": 0.12}, "O2": {"Vzz_1e21_V_per_m2": -0.8, "asymmetry": 0.77, "Vzz_axis": "towards a neighbouring Zr", "isotope": "17O", "quadrupole_coupling_size_MHz": 0.496, "highest_NQR_line_MHz": 0.136}, "O3": {"Vzz_1e21_V_per_m2": 2.58, "asymmetry": 0.0, "Vzz_axis": "along its bonds to Mo and Zr", "isotope": "17O", "quadrupole_coupling_size_MHz": 1.59, "highest_NQR_line_MHz": 0.478}, "O4": {"Vzz_1e21_V_per_m2": -2.48, "asymmetry": 0.49, "Vzz_axis": "at 89° to its shortest bond (to Mo)", "isotope": "17O", "quadrupole_coupling_size_MHz": 1.54, "highest_NQR_line_MHz": 0.441}}}, "ground_state": {"method": "r²SCAN+U", "program": "dft", "energy_above_hull_meV_per_atom": 1, "magnetic_order": "antiferromagnetic"}, "notes_on_the_results": {"notes": ["By Löwdin's projections, O2's p orbital along the axis of Vzz holds 1.65 electrons, and the two across it 1.67 each on average; O3's p orbital along the axis of Vzz holds 1.61 electrons, and the two across it 1.69 each on average; O4's p orbital along the axis of Vzz holds 1.71 electrons, and the two across it 1.64 each on average. These counts move charge from anions to cations, so they compare only between sites with like neighbours, and to about 0.03 electron. In our tests an imbalance of under 0.2 electron followed the gradient poorly.", "The remaining notes are on the crystal's structure and ground state.", "The crystal's relaxation began in space group P-3m1 with 15 atoms in the primitive cell, and didn't keep that symmetry.", "The electrons with a U may settle in several states, and this is the lowest that a search found in this cell."]}, "run_times": {"this_property": ["r²SCAN+U single point with electric field gradients (30 atoms, 108 k-points, spin-polarised): 51 s on 16 vCPUs (AMD EPYC).", "r²SCAN+U single point (30 atoms, 108 k-points, spin-polarised): 1.7 min on 16 vCPUs (AMD EPYC).", "Together these used 41 vCPU-minutes."]}}